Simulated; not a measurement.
{"formula": "Ag3NSeO3", "space_group": "R3c", "property": "core-level binding energy in X-ray photoemission", "of": {"line": "Se 3d5/2"}, "method": {"name": "HSE06 without the valence electrons' spin–orbit coupling, with a core electron taken out of one atom in a supercell of 32 atoms, and the valence electrons relaxed (ΔSCF)", "program": "dft", "known_error": "In our tests without moments, this calculation in HSE06 put 15 measured lines of elements past Ti too low by 0.4 to 2.8 eV, so only differences between one element's crystals should be set against measurements."}, "notes": ["The hole leaves the supercell charged. The DFT code adds 0.52 eV for its periodic images, with the electrons' permittivity of 5.1 to 5.2 that it gives in r²SCAN.", "Counted from the valence band's top, an energy tells as much of that top as of the atom's charge, and a spectrum that is counted from the Fermi level would lie higher.", "The energies are the calculation's own, with no measured line to set their scale. In the supercell, the DFT code's search for a lower state of the electrons was off. Satellites, vibrations and surfaces are left out.", "The remaining notes are on the crystal's structure and ground state.", "r²SCAN puts Cu's and Ag's filled d levels too high, so such a compound's gap is typically 0.8 to 1.5 eV too narrow, and can close."], "structure": {"cell": {"a": 8.462, "c": 11.555}, "sites": [["Ag", "18b", 0.0609, 0.2614, 0], ["N", "6a", 0, 0, 0.068], ["Se", "6a", 0, 0, 0.2174], ["O", "18b", 0.0733, 0.2086, 0.2726]], "relaxed_in": "r²SCAN", "starting_structure": "a measured one from the Crystallography Open Database"}, "values": {"binding_energy_from_the_valence_band_top_eV": 57.3, "counted_from": "the valence band's top"}, "ground_state": {"method": "r²SCAN", "program": "dft", "energy_above_hull_meV_per_atom": 327, "magnetic_order": "none"}, "notes_on_the_results": {"notes": ["The same calculation in plain r²SCAN gives 58.72 eV. Part of that difference is the core's own, and alike in all of the element's crystals."]}, "run_times": {"this_property": ["HSE06 single point (16 atoms, 32 k-points): 19 s on 16 vCPUs (AMD EPYC).", "r²SCAN DFPT permittivity and Born charges with their ground state (16 atoms, 175 k-points, 175-point k-mesh for the density and further k-points of its own for the field's response): 2.6 min on 16 vCPUs (Intel Xeon).", "pydefect, image-charge correction: 1 s on 4 vCPUs (Intel Xeon).", "HSE06 ΔSCF core-level binding energy from a ground state and a spin-polarised core-hole run (32 atoms, 16 k-points): 5.0 min on 16 vCPUs (AMD EPYC).", "r²SCAN single point (16 atoms, 32 k-points): 6 s on 4 vCPUs (AMD EPYC).", "r²SCAN ΔSCF core-level binding energy from a ground state and a spin-polarised core-hole run (32 atoms, 16 k-points): 25 s on 16 vCPUs (AMD EPYC).", "Together these used 2.2 vCPU-hours."]}}